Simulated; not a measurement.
{"formula": "Sc5Si3", "space_group": "I4/mcm", "property": "orbital make-up of the electronic states", "method": {"name": "r²SCAN, with Löwdin's projections of the states", "program": "our DFT code", "known_error": "In our tests on 61 crystals, our DFT code and VASP agreed within 0.05 eV on a centre and 1 point on a share nine times in ten, but another choice of orbitals often changes a share by 10 to 60% of itself, and typically moves a centre by 0.1 eV, or by 0.3 for an early metal's d and 0.7 for a metal's p."}, "notes": ["Our DFT code projects the states on free atoms' orbitals, made orthogonal by Löwdin's method, and our own script averages over energy, so counts and shares are approximate.", "A shell's centre is the mean energy of the middle 80% of its filled states, over all its element's atoms, and its marks are the means around their 10% and 90% points. Its count includes its share of the bonds, so a formally empty shell has one too.", "Energies are from the Fermi level, and states are counted down to −17 eV. A shell may have gaps between its marks, so its centre is a mean and needn't be a level. Weight in a distant band can pull a mark far out, and the centre too.", "Densities of states are of both spins, and are converged to about 5%, except beside narrow peaks and in dips. Those at the Fermi level are averaged over about 0.1 eV, so beside a steep edge they take in its tail.", "The rest of the states lies in shells that aren't named, such as most elements' outer s, or in no orbital, as between the atoms. Most metals' empty p shells aren't projected on, so their neighbours' counts and shares take in part of that weight.", "The d shell of Sc is wide enough to take in part of the neighbours' states, so its weight in the filled states and at the Fermi level can be too high."], "caution": "The crystal's structure or ground state is in some doubt; see the notes after the results.", "structure": {"cell": {"a": 7.074, "c": 12.517}, "sites": [["Sc", "4c", 0, 0, 0], ["Sc", "16l", 0.167, 0.667, 0.146], ["Si", "4a", 0, 0, 0.25], ["Si", "8h", 0.3719, 0.8719, 0]], "relaxed_in": "r²SCAN", "starting_structure": "a calculated one from the Alexandria database"}, "values": {"filled_shells": {"Sc 3d": {"electrons_per_atom": 1.9, "centre_eV": -1.65, "lower_mark_eV": -5.2, "upper_mark_eV": -0.2}, "Si 3p": {"electrons_per_atom": 3.4, "centre_eV": -2.65, "lower_mark_eV": -4.7, "upper_mark_eV": -1.3}}, "states_at_the_fermi_level_per_eV_per_atom": 0.89, "mean_states_per_eV_per_atom_in_ranges_from_the_fermi_level": {"−1.5 to 0 eV": 0.54, "−0.3 to 0 eV": 0.82, "0 to 0.3 eV": 0.98, "0 to 1.5 eV": 0.79}, "shares_at_the_fermi_level_percent": {"Sc 3d": 85, "Si 3p": 5, "the rest": 10}, "states_at_the_fermi_level_per_eV_per_atom_of_its_element": {"Sc 3d": 1.21, "Si 3p": 0.12}}, "ground_state": {"method": "r²SCAN", "program": "our DFT code", "energy_above_hull_meV_per_atom": 66, "magnetic_order": "ferromagnetic"}, "notes_on_the_results": {"notes": ["Within 1.5 eV of the Fermi level the density of states, per eV and atom and averaged over about 0.1 eV, is highest (1.25) at +0.45 eV. It stays above half of that from −0.53 to +0.93 eV. Within 1.5 eV of the Fermi level it is lowest (0.18) at −1.05 eV.", "The remaining notes are on the crystal's structure and ground state.", "The crystal lies 66 meV per atom above another structure of this formula, one from the Materials Project in space group P6_3/mcm.", "DFT often gives a metal weak moments that the real one lacks, so this one's may not be real."]}, "run_times": {"this_property": ["Our DFT code, r²SCAN single point with density of states (16 atoms, 6×6×6 k-mesh, 11×11×11 k-mesh for the density of states, spin-polarised): 55 s on 16 vCPUs (AMD EPYC)."]}}